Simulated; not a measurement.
{"series": "Permittivity and gap: rutile TiO₂ with 2 La for Ti and 1 O vacancy in 8 formula units, in the lowest arrangement found, as a (hkl) film clamped to the lattice of SnO₂", "what_changes": "the film's plane", "about": "These values are gathered from the members' own records, and the series may have further members that aren't given here. A pair of members is compared in the methods that have both. The methods disagree on it if two put it in opposite orders, each by more than any stated margin, and it's otherwise too close to tell if one is within that margin. Signs are counted likewise. A percentage is null where the mean size is within the margin. Agreement between methods doesn't show that they're right.", "quantities": [{"quantity": "1000 over the static permittivity normal to the film", "methods_and_checks": ["DFT in VASP at 0 K, in small ordered cells, from structures that the learned potential PET-MAD proposed. Each functional has its own relaxations. A ferroelectric cell's permittivity is that of one frozen domain. So a dopant or strain that makes it more polar can lower it here, and yet raise it at room temperature, by bringing the Curie point nearer. No such permittivity has a check against measurements. Of the checks against measurements that bear on such cells, r²SCAN+rVV10 passed 1 and missed 4, as the members' records say. It missed the check of changes with doping and alloying. A doped cell is one arrangement in one shape of cell, either of which can decide the sign of a change. Undoped rutile TiO₂ is much too soft here. Its permittivity in r²SCAN+rVV10 is about 270 along a and 440 along c, against a measured 90 and 167 at room temperature, and 115 and 251 at 4 K (Samara and Peercy). So it probably turns polar too readily with strain or dopants. In PBEsol even the stress-free crystal distorts, by its vibration at (½, ½, ¼), which the real one doesn't."], "members": [{"member": "(101)", "note": "By formal charges, its ions' shifts give a polarisation in µC/cm² of 11.8 in r²SCAN+rVV10, 10.6 in PBEsol and 11.5 in the LDA. Since the film keeps the shear of its dopants' order, lengths in its plane differ by up to 7.8% in r²SCAN+rVV10 from those of an unsheared film on that electrode, whose permittivity could differ by tens of percent. Its own record lists a doubt.", "r²SCAN+rVV10": 33.4, "PBEsol": 32.7, "LDA": 37.2}, {"member": "(110)", "note": "By formal charges, its ions' shifts give a polarisation in µC/cm² of 8.9 in r²SCAN+rVV10, 3.6 in PBEsol and 11.6 in the LDA. The rutile cell is at the edge of what counts as that phase, since in PBEsol its bonds or its shape have changed by more than the search itself allowed. Since the film keeps the shear of its dopants' order, lengths in its plane differ by up to 10.1% in r²SCAN+rVV10 from those of an unsheared film on that electrode, whose permittivity could differ by tens of percent. The rutile cell ends in another form in PBEsol than in r²SCAN+rVV10 and the LDA, so their values are for different structures, in which some distances differ by about 0.6 Å or more, even at one volume. Its own record lists a doubt.", "r²SCAN+rVV10": 62.8, "PBEsol": 65.8, "LDA": 62.9}], "agreement": {"margin": 0.6, "all methods": {"on_each_member's_sign": {"agree": 2, "disagree": 0}, "on_each_pair's_order": {"agree": 1, "disagree": 0}}, "PBEsol against r²SCAN+rVV10": {"on_each_member's_sign": {"agree": 2, "disagree": 0}, "on_each_pair's_order": {"agree": 1, "disagree": 0}, "mean_difference": 1.15, "mean_absolute_difference_as_percent_of_the_mean_size": 3.8, "mean_absolute_difference_in_changes_between_members_as_percent_of_their_mean_size": 12.6}, "LDA against r²SCAN+rVV10": {"on_each_member's_sign": {"agree": 2, "disagree": 0}, "on_each_pair's_order": {"agree": 1, "disagree": 0}, "mean_difference": 1.95, "mean_absolute_difference_as_percent_of_the_mean_size": 4.1, "mean_absolute_difference_in_changes_between_members_as_percent_of_their_mean_size": 12.6}}}, {"quantity": "1000 over the mean static permittivity", "methods_and_checks": ["DFT in VASP at 0 K, in small ordered cells, from structures that the learned potential PET-MAD proposed. Each functional has its own relaxations. A ferroelectric cell's permittivity is that of one frozen domain. So a dopant or strain that makes it more polar can lower it here, and yet raise it at room temperature, by bringing the Curie point nearer. No such permittivity has a check against measurements. Of the checks against measurements that bear on such cells, r²SCAN+rVV10 passed 1 and missed 4, as the members' records say. It missed the check of changes with doping and alloying. A doped cell is one arrangement in one shape of cell, either of which can decide the sign of a change. Undoped rutile TiO₂ is much too soft here. Its permittivity in r²SCAN+rVV10 is about 270 along a and 440 along c, against a measured 90 and 167 at room temperature, and 115 and 251 at 4 K (Samara and Peercy). So it probably turns polar too readily with strain or dopants. In PBEsol even the stress-free crystal distorts, by its vibration at (½, ½, ¼), which the real one doesn't."], "members": [{"member": "(101)", "note": "By formal charges, its ions' shifts give a polarisation in µC/cm² of 11.8 in r²SCAN+rVV10, 10.6 in PBEsol and 11.5 in the LDA. Since the film keeps the shear of its dopants' order, lengths in its plane differ by up to 7.8% in r²SCAN+rVV10 from those of an unsheared film on that electrode, whose permittivity could differ by tens of percent. Its own record lists a doubt.", "r²SCAN+rVV10": 43.2, "PBEsol": 42.2, "LDA": 45.6}, {"member": "(110)", "note": "By formal charges, its ions' shifts give a polarisation in µC/cm² of 8.9 in r²SCAN+rVV10, 3.6 in PBEsol and 11.6 in the LDA. The rutile cell is at the edge of what counts as that phase, since in PBEsol its bonds or its shape have changed by more than the search itself allowed. Since the film keeps the shear of its dopants' order, lengths in its plane differ by up to 10.1% in r²SCAN+rVV10 from those of an unsheared film on that electrode, whose permittivity could differ by tens of percent. The rutile cell ends in another form in PBEsol than in r²SCAN+rVV10 and the LDA, so their values are for different structures, in which some distances differ by about 0.6 Å or more, even at one volume. Its own record lists a doubt.", "r²SCAN+rVV10": 39.7, "PBEsol": 50.2, "LDA": 37.0}], "agreement": {"margin": 0.5, "all methods": {"on_each_member's_sign": {"agree": 2, "disagree": 0}, "on_each_pair's_order": {"agree": 0, "disagree": 1}}, "PBEsol against r²SCAN+rVV10": {"on_each_member's_sign": {"agree": 2, "disagree": 0}, "on_each_pair's_order": {"agree": 0, "disagree": 1}, "mean_difference": 4.75, "mean_absolute_difference_as_percent_of_the_mean_size": 13.9, "mean_absolute_difference_in_changes_between_members_as_percent_of_their_mean_size": 328.6}, "LDA against r²SCAN+rVV10": {"on_each_member's_sign": {"agree": 2, "disagree": 0}, "on_each_pair's_order": {"agree": 1, "disagree": 0}, "mean_difference": -0.15, "mean_absolute_difference_as_percent_of_the_mean_size": 6.2, "mean_absolute_difference_in_changes_between_members_as_percent_of_their_mean_size": 145.7}}}, {"quantity": "the permittivity between fields of ±1 MV/cm normal to the film", "methods_and_checks": ["DFT in VASP at 0 K, in small ordered cells, from structures that the learned potential PET-MAD proposed. Each functional has its own relaxations. Of the checks against measurements that bear on such cells, r²SCAN+rVV10 passed none and missed 1, as the members' records say. A doped cell is one arrangement in one shape of cell, either of which can decide the sign of a change."], "members": [{"member": "(101)", "note": "Since the film keeps the shear of its dopants' order, lengths in its plane differ by up to 7.8% in r²SCAN+rVV10 from those of an unsheared film on that electrode, whose permittivity could differ by tens of percent. Its own record lists a doubt.", "r²SCAN+rVV10": 29.8, "PBEsol": 30.5, "LDA": 26.8}, {"member": "(110)", "note": "The rutile cell is at the edge of what counts as that phase, since in PBEsol its bonds or its shape have changed by more than the search itself allowed. Since the film keeps the shear of its dopants' order, lengths in its plane differ by up to 10.1% in r²SCAN+rVV10 from those of an unsheared film on that electrode, whose permittivity could differ by tens of percent. The rutile cell ends in another form in PBEsol than in r²SCAN+rVV10 and the LDA, so their values are for different structures, in which some distances differ by about 0.6 Å or more, even at one volume. Its own record lists a doubt.", "r²SCAN+rVV10": 16.0, "PBEsol": 15.2, "LDA": 16.1}], "agreement": {"margin": 0.8, "all methods": {"on_each_member's_sign": {"agree": 2, "disagree": 0}, "on_each_pair's_order": {"agree": 1, "disagree": 0}}, "PBEsol against r²SCAN+rVV10": {"on_each_member's_sign": {"agree": 2, "disagree": 0}, "on_each_pair's_order": {"agree": 1, "disagree": 0}, "mean_difference": -0.05, "mean_absolute_difference_as_percent_of_the_mean_size": 3.3, "mean_absolute_difference_in_changes_between_members_as_percent_of_their_mean_size": 10.9}, "LDA against r²SCAN+rVV10": {"on_each_member's_sign": {"agree": 2, "disagree": 0}, "on_each_pair's_order": {"agree": 1, "disagree": 0}, "mean_difference": -1.45, "mean_absolute_difference_as_percent_of_the_mean_size": 6.8, "mean_absolute_difference_in_changes_between_members_as_percent_of_their_mean_size": 22.5}}}, {"quantity": "the gap, in eV", "methods_and_checks": ["DFT in VASP at 0 K, in small ordered cells, from structures that the learned potential PET-MAD proposed. Each functional has its own relaxations, but for the hybrids and any G₀W₀, which are on the r²SCAN+rVV10 structures. Of the checks against measurements that bear on such cells, HSE06 passed 1 and missed none, as the members' records say. A doped cell is one arrangement in one shape of cell, either of which can decide the sign of a change."], "members": [{"member": "(101)", "note": "Since the film keeps the shear of its dopants' order, lengths in its plane differ by up to 7.8% in r²SCAN+rVV10 from those of an unsheared film on that electrode, whose permittivity could differ by tens of percent. Its own record lists a doubt.", "r²SCAN+rVV10": 3.21, "PBEsol": 2.81, "LDA": 2.77, "HSE06": 4.45, "dielectric-dependent hybrid": 4.63}, {"member": "(110)", "note": "The rutile cell is at the edge of what counts as that phase, since in PBEsol its bonds or its shape have changed by more than the search itself allowed. Since the film keeps the shear of its dopants' order, lengths in its plane differ by up to 10.1% in r²SCAN+rVV10 from those of an unsheared film on that electrode, whose permittivity could differ by tens of percent. The rutile cell ends in another form in PBEsol than in r²SCAN+rVV10 and the LDA, so their values are for different structures, in which some distances differ by about 0.6 Å or more, even at one volume. Its own record lists a doubt.", "r²SCAN+rVV10": 3.23, "PBEsol": 2.78, "LDA": 2.77, "HSE06": 4.48, "dielectric-dependent hybrid": 4.71}], "agreement": {"margin": 0.02, "all methods": {"on_each_member's_sign": {"agree": 2, "disagree": 0}, "on_each_pair's_order": {"agree": 0, "disagree": 1}}, "PBEsol against r²SCAN+rVV10": {"on_each_member's_sign": {"agree": 2, "disagree": 0}, "on_each_pair's_order": {"agree": 0, "disagree": 0, "too_close_to_tell": 1}, "mean_difference": -0.425, "mean_absolute_difference_as_percent_of_the_mean_size": 13.2, "mean_absolute_difference_in_changes_between_members_as_percent_of_their_mean_size": 250.0}, "LDA against r²SCAN+rVV10": {"on_each_member's_sign": {"agree": 2, "disagree": 0}, "on_each_pair's_order": {"agree": 0, "disagree": 0, "too_close_to_tell": 1}, "mean_difference": -0.45, "mean_absolute_difference_as_percent_of_the_mean_size": 14.0, "mean_absolute_difference_in_changes_between_members_as_percent_of_their_mean_size": 100.0}, "HSE06 against r²SCAN+rVV10": {"on_each_member's_sign": {"agree": 2, "disagree": 0}, "on_each_pair's_order": {"agree": 0, "disagree": 0, "too_close_to_tell": 1}, "mean_difference": 1.25, "mean_absolute_difference_as_percent_of_the_mean_size": 38.7, "mean_absolute_difference_in_changes_between_members_as_percent_of_their_mean_size": 50.0}, "dielectric-dependent hybrid against r²SCAN+rVV10": {"on_each_member's_sign": {"agree": 2, "disagree": 0}, "on_each_pair's_order": {"agree": 0, "disagree": 0, "too_close_to_tell": 1}, "mean_difference": 1.45, "mean_absolute_difference_as_percent_of_the_mean_size": 45.0, "mean_absolute_difference_in_changes_between_members_as_percent_of_their_mean_size": 300.0}}}]}